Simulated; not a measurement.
{"formula": "Na2Mg(SO4)2·16H2O", "space_group": "P-1", "property": "refractive index and optical absorption", "method": {"name": "r²SCAN+rVV10 by independent particles, moved to HSE06's gap, without excitons, local fields, phonons or spin–orbit coupling", "program": "dft", "known_error": "In our tests on 54 crystals with direct gaps over 1.2 eV, it missed the refractive index measured below the gap by 3% on average, while Abbe numbers were about a quarter too high, and absorption near the edge was often only half the measured."}, "notes": ["Local fields would lower the index and the absorption most for light polarised perpendicular to its chains.", "The onsets share the error of HSE06's gap. In our tests on 19 crystals other than halides to which it gave over 6 eV, HSE06 missed the measured gap, mostly an edge of absorption, by 0.65 eV on average, and was usually too narrow.", "The remaining notes are on the crystal's structure and ground state.", "The gap in r²SCAN+rVV10 is typically 20 to 30% too narrow, by our tests."], "values": {"refractive_index_at_long_wavelengths": 1.44, "electronic_permittivity": 2.08, "refractive_index_at_589_nm": 1.45, "birefringence_at_long_wavelengths": 0.007, "birefringence_at_589_nm": 0.007, "abbe_number": 86, "onset_of_direct_absorption_at_1_per_μm_eV": 7.67, "onset_above_band_gap_eV": 0.45, "onset_of_direct_absorption_at_10_per_μm_eV": 9.11, "direct_absorption_at_589_nm_per_μm": 0, "efficiency_of_an_ideal_solar_cell_0.5_μm_thick_by_direct_absorption_percent": 0.0}, "structure": {"cell": {"a": 6.492, "b": 6.547, "c": 14.309, "alpha": 87.62, "beta": 79.43, "gamma": 65.73}, "sites": [["Na", "2i", 0.2503, 0.9476, 0.5494], ["Mg", "1a", 0, 0, 0], ["H", "2i", 0.0825, 0.9651, 0.8065], ["H", "2i", 0.144, 0.0712, 0.1662], ["H", "2i", 0.1736, 0.1979, 0.7229], ["H", "2i", 0.1841, 0.576, 0.667], ["H", "2i", 0.2055, 0.762, 0.3691], ["H", "2i", 0.1846, 0.5485, 0.9694], ["H", "2i", 0.1993, 0.5959, 0.0732], ["H", "2i", 0.2033, 0.997, 0.3492], ["H", "2i", 0.214, 0.422, 0.8344], ["H", "2i", 0.3223, 0.3722, 0.5401], ["H", "2i", 0.2878, 0.3315, 0.4399], ["H", "2i", 0.356, 0.0964, 0.9204], ["H", "2i", 0.4052, 0.9926, 0.7275], ["H", "2i", 0.4303, 0.5674, 0.642], ["H", "2i", 0.443, 0.8333, 0.9148], ["H", "2i", 0.4486, 0.4203, 0.85], ["S", "2i", 0.2387, 0.3927, 0.2449], ["O", "2i", 0.0116, 0.4883, 0.7543], ["O", "2i", 0.0253, 0.0533, 0.1394], ["O", "2i", 0.1179, 0.6632, 0.0213], ["O", "2i", 0.1603, 0.9086, 0.3992], ["O", "2i", 0.2538, 0.0359, 0.7109], ["O", "2i", 0.296, 0.5911, 0.6144], ["O", "2i", 0.3003, 0.1484, 0.2512], ["O", "2i", 0.2961, 0.4754, 0.3271], ["O", "2i", 0.3267, 0.9697, 0.9481], ["O", "2i", 0.3318, 0.254, 0.4972], ["O", "2i", 0.3346, 0.3594, 0.8723], ["O", "2i", 0.3688, 0.4343, 0.1552]], "relaxed_in": "r²SCAN+rVV10", "starting_structure": "a measured one from the Crystallography Open Database"}, "ground_state": {"method": "r²SCAN+rVV10", "program": "dft", "energy_above_hull_meV_per_atom": 3, "magnetic_order": "none"}, "notes_on_the_results": {"notes": ["Every transition is moved up by 1.34 eV, which makes the least direct gap 7.25 eV, as in HSE06. The band gap in HSE06 is 7.22 eV, and without phonons nothing is absorbed between the two.", "The transition across r²SCAN+rVV10's least direct gap, at Γ, is weak: its Kane energy 2|p|²/m is 0.08 eV, as a mean over polarisations. That is summed over the 6 transitions within about 0.03 eV of the lowest. The first transition at that point whose mean Kane energy is 1 eV or more lies 1.79 eV higher.", "Direct absorption that is under 1 per μm, but can still matter in a thick piece, begins at the least direct gap of 7.25 eV.", "Some polarisation reaches 1 per μm at 7.61 eV, and at 7.78 eV all of them do, a spread of 0.18 eV. The first polarisation lies at 40° from a and the last at 37° from c, 78° apart.", "Up to 14 eV, the mean ε₂, smoothed, has a peak of 1.9 at 11.4 eV."]}, "run_times": {"this_property": ["HSE06 single point with band energies (61 atoms, 12 k-points, bands at 6 k-points): 48 s on 16 vCPUs (AMD EPYC).", "r²SCAN+rVV10 single point with independent-particle optics, 2 runs (61 atoms, 32 k-points): 34 s (1 k-point for the optics, 102 empty bands) and 7.5 min (147 empty bands) on 16 vCPUs (AMD EPYC).", "Together these used 2.4 vCPU-hours."]}}